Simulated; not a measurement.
{"film": "amorphous In–Ga–Zn oxide (In:Ga:Zn = 3:1:2)", "defect": "one F in place of an O", "method": "Plane-wave PAW DFT in our DFT code, at the one k-point (¼, ¼, ¼) and at the film's own fixed lattice. r²SCAN found the structures, with the middle of a smooth cutoff at 330 eV in the searches and then at 540 eV. HSE06, DD-PBE0 and HISS are single points at those structures, at 510 eV. DD-PBE0 has 1/ε∞ = 0.26 of exact exchange, by the film's calculated ε∞, and HISS is a double range-separated hybrid. An even number of electrons was relaxed without spin, and then tested for a lower magnetic state in r²SCAN, but not in the hybrids. \"HSE06, relaxed\" is no single point, but has each structure converged again in HSE06. At each charge DFT relaxed starting structures about the site. Where a first round of those gave a form of the wanted sort, with an even number of electrons, a learned potential proposed more. The lowest form of that sort was taken, which needn't be the lowest in the cell. Where hops were searched, it then settled, step by step, into any lower minimum that it reaches with its charge kept, either over less than 0.2 eV or, if that minimum is no hop away, by a way no higher than its lowest hop. The film wasn't annealed about it. At +1 it's the ion F⁻ at the chosen O's site, or within 2.5 Å of it. At −1, r²SCAN searched for a form that traps two further electrons on metals, of which one lies within 4.2 Å of that site or of the ion. Where there is none, or the level (+1/−1) lies over the conduction edge, it's a shallow donor as far as this search shows, and any such trap is at most metastable. Its starts had the ion at or beside its site, so that form and level are for an ion that has had no time to diffuse away. Parting into a neutral vacancy and a distant ion is often lower, and is estimated apart, where both were calculated. That adds the vacancy's formation energy to that of the added ion that is its cell's lowest in r²SCAN, with no interaction or barrier. Charge 0 wasn't searched, since all three traps of one electron that we tested gave it to the band in a larger cell. A formation energy has the Fermi level at the same method's conduction edge, counts F from ½F₂ and O from ½O₂ at rest, and has Kumagai and Oba's correction for a charge's images. A level (q/q′) is the Fermi level at which those charges' lowest forms tie. Unless they say otherwise, levels are counted from the same method's conduction edge in the perfect cell, with its atoms at rest, so a positive one is in the band. The valence edge is that cell's highest filled level, and a level under it means that the holes would rather be in the band. Two charges' forms may lie at different places, and what is calculated from both then includes the energy of that move. A site that has no such form, as one that traps nothing, has no value. Two sites that lead to one form count once. Each quantity is over the sites that have it in all the methods shown, if there are at least four, and a method that lacks over a fifth of its sites isn't shown. Any groups are by the metals about the defect's anion, or for a level or a filling about the O that was taken out.", "film's_making": "The film is modelled by 7 cubic, periodic and stoichiometric cells of 168 atoms, with no surface and no hydrogen of their own. A learned potential cooled each from a melt, at 10 K/ps from 1,900 to 700 K, at no pressure. 1 more of this film's cells was dropped for beginning to crystallise. r²SCAN relaxed the cells to zero pressure, though a cube keeps a shear stress of about 1 GPa, and aged them: it put a vacancy (neutral, and +2) or a proton at each O, or a hydride beside each metal atom, relaxed, undid that and relaxed again, and kept any form that was over 0.04 eV lower with no O–O or metal–metal bond. A wider search can still find lower ones. A sputtered or ALD film isn't made so, and its structure may differ.", "known_errors": {"levels": "At 30 sites of ten such defects in three compositions, r²SCAN's search was repeated with up to twice the starts and other random shakes. Of their 55 forms, 51 kept their energy within 0.05 eV. The other four differed by 0.3 to 0.5 eV (20 to 35% of r²SCAN's mean gap), two each way, so a search can miss a lower form. The two that fell were among the five traps beside F or Cl, so the level (+1/−1) may well be too high, there by 0.15 eV. In cells four times as large, relaxed again in r²SCAN at the lower cutoff and with no new search, 55 formation energies moved by 0.13 eV, and 39 levels by 0.12 (root mean squares; both about 9% of that gap). Those of charged added O, of two holes and of two trapped electrons moved by up to 0.5. At the same structures, 16 r²SCAN levels differed in VASP by 0.04 eV, and 47 formation energies by 0.08 (root mean squares; 3 and 6% of that gap). From each method's conduction edge, 27 two-electron levels of added O, and of N, F or Cl in an O's place, lay on average 0.60 eV higher in r²SCAN than in the RPA with G₀W₀'s edge, and 0.42 higher in HSE06 (20 and 14% of G₀W₀'s gap). DD-PBE0's and HISS's differed from the RPA's by 2 and 4% of it (root mean squares)."}, "lab_check": {"levels": "No energy or level of this defect in an amorphous film was compared with a measurement, so those and their trends with composition are unchecked. In crystals, the enthalpies of making ZnF₂ and GaF₃ from their metals' oxides and F₂, with O₂ given off, were compared with measured ones, at 298 K and with r²SCAN's harmonic modes. HSE06's were 2.5% off (0.05 eV for each F; a root mean square), within our bar of 0.2 eV, r²SCAN's and DD-PBE0's 3%, and HISS's 6%. In crystalline In₂O₃ and ZnO, r²SCAN's search found no form that traps further electrons. That agrees with measured films of In₂O₃ and (Mg,Zn)O, in which F is a shallow donor, though most of their F gives no carrier. HSE06's gap of amorphous InGaZnO₄ is 21% under measured ones, and DD-PBE0's and HISS's are 8 to 9% over."}, "density_g/cm³": 6.19, "sites": "14 in 7 cells, each an O that was chosen at random, apart from its cell's others", "of_which_are_in_a_lower_form_of_their_cell,_to_which_the_defect_led,_and_needn't_be_typical": 1, "of_which_had_their_hops_searched,_and_so_could_settle_lower": 13, "mean_gap_eV": {"r²SCAN": 1.11, "HSE06": 2.19, "DD-PBE0": 2.98, "HISS": 3.1, "HSE06, relaxed": 2.24}, "sites_with_a_form_from_r²SCAN's_search,_by_charge": {"+1": 14, "−1": 13}, "sites_with_no_trap_for_further_electrons_at_the_defect_in_r²SCAN,_which_alone_searched_them": 1, "sites_with_both_even_charges,_by_the_stablest_at_the_conduction_edge": {"r²SCAN": {"+1": 13}, "HSE06": {"+1": 13}, "DD-PBE0": {"+1": 12, "−1": 1}, "HISS": {"+1": 12, "−1": 1}, "HSE06, relaxed": {"+1": 13}}, "the level (+1/−1) from the conduction edge, in eV": {"sites": 13, "mean": {"r²SCAN": 1.04, "HSE06": 0.88, "DD-PBE0": 0.55, "HISS": 0.65, "HSE06, relaxed": 0.83}, "standard_deviation": {"r²SCAN": 0.38, "HSE06": 0.39, "DD-PBE0": 0.4, "HISS": 0.44, "HSE06, relaxed": 0.39}, "least": {"r²SCAN": 0.44, "HSE06": 0.23, "DD-PBE0": -0.11, "HISS": -0.11, "HSE06, relaxed": 0.18}, "most": {"r²SCAN": 2.02, "HSE06": 1.85, "DD-PBE0": 1.52, "HISS": 1.62, "HSE06, relaxed": 1.8}, "note": "It leaves out the 1 at which r²SCAN found no trap. At 12 of the 13 the trap is shallow in r²SCAN, and a larger cell may not hold it."}, "the formation energy at charge +1, in eV": {"sites": 14, "mean": {"r²SCAN": -1.28, "HSE06": -1.09, "DD-PBE0": -0.76, "HISS": -0.77, "HSE06, relaxed": -1.05}, "standard_deviation": {"r²SCAN": 0.34, "HSE06": 0.34, "DD-PBE0": 0.34, "HISS": 0.34, "HSE06, relaxed": 0.34}, "least": {"r²SCAN": -1.96, "HSE06": -1.71, "DD-PBE0": -1.39, "HISS": -1.41, "HSE06, relaxed": -1.67}, "most": {"r²SCAN": -0.81, "HSE06": -0.63, "DD-PBE0": -0.3, "HISS": -0.31, "HSE06, relaxed": -0.55}, "HSE06's_mean_by_the_metals": {"In2Zn": "-1.01 at 3 sites", "In3": "-0.83 at 3 sites"}, "note": "At 1 of the 14 sites r²SCAN found no trap for further electrons at the defect."}, "the formation energy at charge −1, in eV": {"sites": 13, "mean": {"r²SCAN": 0.78, "HSE06": 0.65, "DD-PBE0": 0.33, "HISS": 0.52, "HSE06, relaxed": 0.6}, "standard_deviation": {"r²SCAN": 0.62, "HSE06": 0.64, "DD-PBE0": 0.65, "HISS": 0.73, "HSE06, relaxed": 0.63}, "least": {"r²SCAN": 0.07, "HSE06": -0.17, "DD-PBE0": -0.51, "HISS": -0.53, "HSE06, relaxed": -0.2}, "most": {"r²SCAN": 2.42, "HSE06": 2.28, "DD-PBE0": 1.96, "HISS": 2.14, "HSE06, relaxed": 2.21}, "note": "At 1 of the 14 sites r²SCAN found no trap for further electrons at the defect. At 12 of the 13 the trap is shallow in r²SCAN, and a larger cell may not hold it."}, "the Fermi level at which the ion at charge +1 would take two electrons and part into a neutral vacancy and a distant ion, from the conduction edge, in eV": {"sites": 11, "mean": {"r²SCAN": 0.79, "HSE06": 0.6, "DD-PBE0": 0.26, "HISS": 0.3, "HSE06, relaxed": 0.57}, "standard_deviation": {"r²SCAN": 0.29, "HSE06": 0.3, "DD-PBE0": 0.3, "HISS": 0.32, "HSE06, relaxed": 0.29}, "least": {"r²SCAN": 0.23, "HSE06": 0.01, "DD-PBE0": -0.33, "HISS": -0.37, "HSE06, relaxed": -0.02}, "most": {"r²SCAN": 1.19, "HSE06": 0.97, "DD-PBE0": 0.64, "HISS": 0.72, "HSE06, relaxed": 0.92}, "note": "Those that have it needn't be typical. At 2 of the 11 the vacancy is shallow in r²SCAN."}, "the energy of filling the same site's vacancy from ½F₂, from charge 0 to +1, with electrons at the conduction edge, in eV": {"sites": 11, "mean": {"r²SCAN": -4.81, "HSE06": -4.38, "DD-PBE0": -4.08, "HISS": -4.48, "HSE06, relaxed": -4.34}, "standard_deviation": {"r²SCAN": 0.51, "HSE06": 0.5, "DD-PBE0": 0.5, "HISS": 0.54, "HSE06, relaxed": 0.5}, "least": {"r²SCAN": -5.59, "HSE06": -5.15, "DD-PBE0": -4.86, "HISS": -5.33, "HSE06, relaxed": -5.11}, "most": {"r²SCAN": -3.78, "HSE06": -3.3, "DD-PBE0": -3.0, "HISS": -3.29, "HSE06, relaxed": -3.26}, "note": "Those that have it needn't be typical."}, "the energy of filling the same site's vacancy from ½F₂, from charge +2 to +1, with electrons at the conduction edge, in eV": {"sites": 11, "mean": {"r²SCAN": -4.37, "HSE06": -4.29, "DD-PBE0": -4.66, "HISS": -4.99, "HSE06, relaxed": -4.31}, "standard_deviation": {"r²SCAN": 0.47, "HSE06": 0.54, "DD-PBE0": 0.55, "HISS": 0.64, "HSE06, relaxed": 0.52}, "least": {"r²SCAN": -5.3, "HSE06": -5.26, "DD-PBE0": -5.64, "HISS": -5.98, "HSE06, relaxed": -5.25}, "most": {"r²SCAN": -3.57, "HSE06": -3.35, "DD-PBE0": -3.71, "HISS": -3.86, "HSE06, relaxed": -3.42}, "note": "Those that have it needn't be typical."}}